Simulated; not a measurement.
{"material": "Mo₂N on ZnO(0001)", "family": "contacts to zinc oxide and gallium oxide", "design": {"semiconductor": "ZnO", "face": "(0001)", "contact": "Mo2N"}, "name": "Mo₂N on ZnO(0001)", "semiconductor": "ZnO", "semiconductor_face": "(0001)", "contact": "Mo2N", "contact_structure": "relaxed from COD 1541975", "contact_space_group": "I4_1/amd", "spin": "none, so any magnetic order is left out", "terminating_element": null, "segregated_element": null, "method": "Periodic cells of alternating semiconductor and contact, each with two interfaces and its own orientation of the contact, which takes the strain. The learned potential PET-MAD chose each cell's endings and arrangement. Our DFT code then relaxed all but the semiconductor's middle in r²SCAN (PAW, 480 eV). A barrier joins r²SCAN's Fermi level to the bulk's HSE06 band edges through the electrostatic potential in that middle, with spin–orbit coupling in the valence edge. It is the named face's, and the interface energy is the mean of that face's and the opposite one's. The interface energy is against the bulk semiconductor and the strained contact, whose strain energy is the learned potential's, at the chemical potentials given, which are in the middle of any range that is left free, and against the pure element for any added atoms. That with no reservoir has each cell at the potentials that favour it least, of those that the two crystals allow. A relaxation has settled once its forces are under 0.12 eV/Å and the next step promises under 0.03 eV, or once they are under 0.35 eV/Å and two steps have gained under 0.03 eV.", "check_against_measurements": {"summary": "This method failed its comparison with measurements on such contacts. Against published electron barriers of 28 contacts on ZnO and β-Ga₂O₃, it was 0.57 eV off (root mean square), and 0.28 eV too low on average. The difference between two contacts was 0.75 eV off, which is worse than the 0.25 eV of predicting none, as it makes barriers vary with the metal far more than measured ones do. Compounds and interface energies are unchecked. That comparison came before the search was made to favour stoichiometric faces, and a rerun of most of its cases was still worse than predicting none. The calculated gaps of ZnO and β-Ga₂O₃ are only 2.50 and 4.19 eV, against a measured 3.35 (as quoted in Allen's thesis, University of Canterbury, 2008) and 4.88 (as quoted by Mock et al., Physical Review B 96, 245205, 2017), so hole barriers are probably too low. So these values are this method's, and aren't known to be a real contact's.", "properties": {}}, "notes": ["on this polar face the barrier is rough, as the potential's slope in the semiconductor's middle is followed in a straight line to the face", "every interface is clean and at 0 K; the search lets the outer 3 to 4 Å of each crystal mix, which for a reactive metal can take up most or all of the contact, as that may be only 11 Å thick", "the search is short and can miss the lowest arrangement, and the barriers have no image lowering or band bending", "the k-mesh is shifted to leave out the zone's centre, so states at a band's very edge aren't sampled; a negative barrier means that the Fermi level lies in the band, and its size is rough", "VASP supplied the band edges' small steps from the k-mesh to the true extrema, and the spin–orbit shift", "in choosing the cells, any more or less O than a stoichiometric face has was priced at whichever end of the semiconductor's range of chemical potentials favours it least", "the search could add or remove outer atoms, so the element that meets the contact needn't be the one that usually ends this face"], "caution": "Some of these results are doubtful; see the notes after them.", "electron_barrier_eV": 0.13, "hole_barrier_eV": 2.37, "hse06_band_gap_eV": 2.5, "interface_energy_J_per_m2": 0.42, "interface_energy_with_no_reservoir_J_per_m2": 1.45, "values_are": "means over the cells", "cells_without_a_result": 0, "barrier_standard_error_eV": 0.59, "barrier_standard_error_is": "from these cells' scatter", "chemical_potentials_against_the_elements_eV": {"Zn": -1.64, "O": -1.64, "Mo": -0.24, "N": -0.48}, "cells": [{"contact_face": "(112)", "contact_strains_percent": [-2.3, -6.8], "area_angstrom2": 54.5, "formula": "Mo44N22O55Zn49", "electron_barrier_eV": 0.72, "hole_barrier_eV": 1.78, "interface_energy_J_per_m2": -0.02, "rough_electron_barrier_at_the_opposite_face_eV": -0.38, "k_mesh": [6, 4, 1], "largest_force_eV_per_angstrom": 0.127, "relaxation_settled": true, "thickest_mixed_layer_angstrom": 1.4, "contact_atoms": 66, "contact_atoms_over_3.6_angstrom_from_the_semiconductors": 38, "structure_from_the_learned_potential": {"lattice_angstrom": [[0.0, 5.61, 0.0], [-9.716, 0.0, 0.0], [3.755, 0.34, 36.754]], "species": ["Mo", "Mo", "Mo", "Mo", "Mo", "Mo", "Mo", "Mo", "O", "N", "N", "N", "N", "Mo", "Mo", "Mo", "Zn", "Mo", "O", "O", "O", "O", "O", "O", "Zn", "Zn", "Zn", "Zn", "Zn", "Zn", "O", "O", "O", "O", "O", "O", "Zn", "Zn", "Zn", "Zn", "Zn", "Zn", "O", "O", "O", "O", "O", "O", "Zn", "Zn", "Zn", "Zn", "Zn", "Zn", "O", "O", "O", "O", "O", "O", "Zn", "Zn", "Zn", "Zn", "Zn", "Zn", "O", "O", "O", "O", "O", "O", "Zn", "Zn", "Zn", "Zn", "Zn", "Zn", "O", "O", "O", "O", "O", "O", "Zn", "Zn", "Zn", "Zn", "Zn", "Zn", "O", "O", "O", "O", "O", "O", "Zn", "Zn", "Zn", "Zn", "Zn", "Zn", "O", "O", "O", "O", "O", "O", "Zn", "Zn", "Zn", "Zn", "Zn", "Zn", "O", "N", "O", "O", "O", "O", "O", "N", "Mo", "Mo", "Mo", "Mo", "Mo", "Mo", "Mo", "Mo", "N", "N", "N", "N", "Mo", "Mo", "Mo", "Mo", "Mo", "Mo", "Mo", "Mo", "N", "N", "N", "N", "Mo", "Mo", "Mo", "Mo", "Mo", "Mo", "Mo", "Mo", "N", "N", "N", "N", "Mo", "Mo", "Mo", "Mo", "Mo", "Mo", "Mo", "Mo", "N", "N", "N", "N"], "cartesian_positions_angstrom": [[-0.26, 3.329, -15.336], [-5.138, 3.44, -15.268], [-2.844, 4.616, -15.318], [-0.346, 0.666, -15.232], [-2.815, 2.059, -15.231], [-7.718, 4.662, -15.117], [-5.214, 0.693, -15.179], [-7.596, 1.898, -15.126], [-2.021, 0.492, -14.017], [-3.596, 3.416, -13.816], [-9.382, 2.051, -13.797], [-6.464, 3.981, -13.645], [-4.788, 0.687, -13.253], [-5.436, 2.462, -12.824], [-9.041, 0.326, -12.796], [-8.036, 3.061, -12.728], [-3.272, 5.097, -12.658], [-6.666, 0.096, -12.582], [-0.003, 0.04, -10.906], [-4.853, 2.798, -10.881], [-3.194, 5.537, -10.797], [-1.638, 2.82, -10.8], [-8.162, 2.872, -10.676], [-6.421, 5.585, -10.585], [-3.171, 1.841, -10.241], [-1.575, 4.606, -10.153], [-6.505, 1.924, -10.092], [-0.124, 1.913, -10.123], [-8.161, 4.732, -10.04], [-4.758, 4.621, -10.05], [-3.252, 1.856, -8.241], [-6.478, 1.884, -8.161], [-1.597, 4.686, -8.187], [-9.715, 1.862, -8.17], [-8.104, 4.693, -8.121], [-4.841, 4.655, -8.129], [-1.645, 2.803, -7.546], [-3.21, 0.014, -7.518], [-6.459, 0.004, -7.499], [-8.113, 2.802, -7.495], [-4.831, 2.774, -7.492], [-0.019, 0.015, -7.47], [-6.472, 0.004, -5.545], [-8.099, 2.808, -5.542], [-3.234, 0.002, -5.557], [-4.853, 2.801, -5.541], [-0.003, 0.004, -5.523], [-1.626, 2.805, -5.576], [-8.093, 4.679, -4.891], [-0.01, 1.88, -4.892], [-4.851, 4.675, -4.896], [-6.479, 1.872, -4.89], [-1.624, 4.665, -4.894], [-3.232, 1.866, -4.891], [-8.097, 4.675, -2.929], [0.0, 1.87, -2.929], [-4.858, 4.675, -2.929], [-6.478, 1.87, -2.929], [-1.619, 4.675, -2.929], [-3.239, 1.87, -2.929], [-6.478, 0.0, -2.296], [-8.097, 2.805, -2.296], [-3.239, 0.0, -2.296], [-4.858, 2.805, -2.296], [0.0, 0.0, -2.296], [-1.619, 2.805, -2.296], [-6.478, 0.0, -0.316], [-8.097, 2.805, -0.316], [-3.239, 0.0, -0.316], [-4.858, 2.805, -0.316], [0.0, 0.0, -0.316], [-1.619, 2.805, -0.316], [-8.097, 4.675, 0.316], [0.0, 1.87, 0.316], [-4.858, 4.675, 0.316], [-6.478, 1.87, 0.316], [-1.619, 4.675, 0.316], [-3.239, 1.87, 0.316], [-8.097, 4.675, 2.296], [0.0, 1.87, 2.296], [-4.858, 4.675, 2.296], [-6.478, 1.87, 2.296], [-1.619, 4.675, 2.296], [-3.239, 1.87, 2.296], [-6.478, 0.0, 2.929], [-8.097, 2.805, 2.929], [-3.239, 0.0, 2.929], [-4.858, 2.805, 2.929], [0.0, 0.0, 2.929], [-1.619, 2.805, 2.929], [-6.486, -0.008, 4.908], [-8.096, 2.806, 4.911], [-3.239, -0.003, 4.913], [-4.859, 2.808, 4.905], [0.002, 0.006, 4.925], [-1.62, 2.806, 4.917], [-8.097, 4.667, 5.544], [0.004, 1.881, 5.535], [-4.866, 4.675, 5.52], [-6.476, 1.862, 5.512], [-1.619, 4.676, 5.526], [-3.246, 1.869, 5.515], [-6.455, 1.845, 7.482], [-4.869, 4.675, 7.504], [-3.26, 1.864, 7.501], [-8.104, 4.658, 7.536], [-1.618, 4.681, 7.524], [-9.714, 1.905, 7.529], [-9.713, 0.014, 8.084], [-1.637, 2.811, 8.12], [-6.464, 0.008, 8.162], [-3.27, 0.007, 8.11], [-4.874, 2.79, 8.135], [-8.064, 2.785, 8.189], [-4.97, 3.699, 10.051], [-7.468, 2.378, 10.082], [-2.489, 2.411, 10.055], [-0.146, 3.745, 10.086], [-2.594, 5.19, 10.094], [-7.412, 5.19, 10.12], [-0.148, 0.875, 10.122], [-4.993, 0.91, 10.112], [-5.836, 2.305, 11.303], [-8.256, 3.776, 11.342], [-3.392, 3.803, 11.336], [-5.787, 5.174, 11.369], [-0.947, 2.302, 11.364], [-3.372, 0.946, 11.366], [-8.21, 0.972, 11.368], [-0.953, 5.156, 11.402], [-2.615, 2.402, 12.601], [-5.045, 3.724, 12.634], [-7.472, 2.398, 12.621], [-0.211, 3.724, 12.652], [-4.05, 5.163, 13.825], [-8.929, 5.112, 13.917], [-6.643, 0.942, 13.927], [-1.755, 0.949, 13.919], [-6.634, 3.724, 14.068], [-1.781, 3.734, 14.079], [-4.12, 2.353, 14.058], [-8.976, 2.332, 14.055], [-5.673, 5.213, 15.14], [-0.872, 5.218, 15.206], [-3.369, 0.896, 15.28], [-8.251, 0.895, 15.32], [-7.224, 2.384, 16.355], [-2.351, 2.381, 16.342], [0.01, 3.732, 16.383], [-4.889, 3.754, 16.407], [-2.454, 5.159, 16.596], [-7.242, 5.135, 16.537], [-4.935, 0.914, 16.639], [-0.113, 0.911, 16.679], [-3.968, 2.399, 17.706], [-8.835, 2.388, 17.724], [-1.58, 3.694, 17.782], [-6.435, 3.684, 17.813], [-5.466, 5.163, 18.894], [-0.647, 5.17, 18.917], [-7.936, 0.902, 18.869], [-3.09, 0.921, 18.878], [-0.711, 2.39, 19.154], [-5.545, 2.363, 19.174], [-3.186, 3.714, 19.142], [-8.052, 3.678, 19.163], [-2.26, 5.215, 20.307], [-7.058, 5.165, 20.242], [-9.486, 0.91, 20.278], [-4.591, 0.867, 20.302]]}, "structure_relaxed_in_r2scan": {"lattice_angstrom": [[0.0, 5.61, 0.0], [-9.716, 0.0, 0.0], [3.76, 0.297, 36.789]], "species": ["Mo", "Mo", "Mo", "Mo", "Mo", "Mo", "Mo", "Mo", "O", "N", "N", "N", "N", "Mo", "Mo", "Mo", "Zn", "Mo", "O", "O", "O", "O", "O", "O", "Zn", "Zn", "Zn", "Zn", "Zn", "Zn", "O", "O", "O", "O", "O", "O", "Zn", "Zn", "Zn", "Zn", "Zn", "Zn", "O", "O", "O", "O", "O", "O", "Zn", "Zn", "Zn", "Zn", "Zn", "Zn", "O", "O", "O", "O", "O", "O", "Zn", "Zn", "Zn", "Zn", "Zn", "Zn", "O", "O", "O", "O", "O", "O", "Zn", "Zn", "Zn", "Zn", "Zn", "Zn", "O", "O", "O", "O", "O", "O", "Zn", "Zn", "Zn", "Zn", "Zn", "Zn", "O", "O", "O", "O", "O", "O", "Zn", "Zn", "Zn", "Zn", "Zn", "Zn", "O", "O", "O", "O", "O", "O", "Zn", "Zn", "Zn", "Zn", "Zn", "Zn", "O", "N", "O", "O", "O", "O", "O", "N", "Mo", "Mo", "Mo", "Mo", "Mo", "Mo", "Mo", "Mo", "N", "N", "N", "N", "Mo", "Mo", "Mo", "Mo", "Mo", "Mo", "Mo", "Mo", "N", "N", "N", "N", "Mo", "Mo", "Mo", "Mo", "Mo", "Mo", "Mo", "Mo", "N", "N", "N", "N", "Mo", "Mo", "Mo", "Mo", "Mo", "Mo", "Mo", "Mo", "N", "N", "N", "N"], "cartesian_positions_angstrom": [[-0.193, 3.326, -15.37], [-5.102, 3.413, -15.249], [-2.82, 4.582, -15.324], [-0.311, 0.626, -15.203], [-2.743, 2.047, -15.251], [-7.671, 4.678, -15.074], [-5.169, 0.664, -15.155], [-7.51, 1.92, -15.197], [-1.978, 0.422, -13.977], [-3.547, 3.403, -13.794], [-9.256, 2.018, -13.86], [-6.459, 3.964, -13.572], [-4.737, 0.641, -13.231], [-5.413, 2.414, -12.807], [-9.09, 0.34, -12.736], [-8.021, 3.049, -12.711], [-3.254, 5.051, -12.621], [-6.71, 0.194, -12.621], [-0.041, 0.03, -10.848], [-4.83, 2.804, -10.853], [-3.188, 5.529, -10.749], [-1.632, 2.807, -10.736], [-8.187, 2.891, -10.639], [-6.399, 5.557, -10.58], [-3.178, 1.828, -10.237], [-1.584, 4.595, -10.112], [-6.506, 1.909, -10.161], [-0.107, 1.904, -10.094], [-8.136, 4.756, -10.066], [-4.763, 4.619, -10.036], [-3.254, 1.85, -8.211], [-6.482, 1.884, -8.187], [-1.598, 4.678, -8.138], [-9.716, 1.856, -8.132], [-8.107, 4.696, -8.116], [-4.84, 4.652, -8.098], [-1.648, 2.792, -7.538], [-3.215, 0.009, -7.508], [-6.464, 0.015, -7.52], [-8.1, 2.809, -7.516], [-4.847, 2.767, -7.504], [-0.008, 0.006, -7.461], [-6.472, 0.001, -5.548], [-8.095, 2.803, -5.544], [-3.235, -0.003, -5.538], [-4.858, 2.794, -5.538], [0.0, -0.001, -5.504], [-1.626, 2.799, -5.558], [-8.087, 4.672, -4.899], [-0.004, 1.879, -4.9], [-4.856, 4.669, -4.906], [-6.48, 1.866, -4.897], [-1.623, 4.662, -4.898], [-3.236, 1.864, -4.896], [-8.097, 4.675, -2.929], [0.0, 1.87, -2.929], [-4.858, 4.675, -2.929], [-6.478, 1.87, -2.929], [-1.619, 4.675, -2.929], [-3.239, 1.87, -2.929], [-6.478, 0.0, -2.296], [-8.097, 2.805, -2.296], [-3.239, 0.0, -2.296], [-4.858, 2.805, -2.296], [0.0, 0.0, -2.296], [-1.619, 2.805, -2.296], [-6.478, 0.0, -0.316], [-8.097, 2.805, -0.316], [-3.239, 0.0, -0.316], [-4.858, 2.805, -0.316], [0.0, 0.0, -0.316], [-1.619, 2.805, -0.316], [-8.097, 4.675, 0.316], [0.0, 1.87, 0.316], [-4.858, 4.675, 0.316], [-6.478, 1.87, 0.316], [-1.619, 4.675, 0.316], [-3.239, 1.87, 0.316], [-8.097, 4.675, 2.296], [0.0, 1.87, 2.296], [-4.858, 4.675, 2.296], [-6.478, 1.87, 2.296], [-1.619, 4.675, 2.296], [-3.239, 1.87, 2.296], [-6.478, 0.0, 2.929], [-8.097, 2.805, 2.929], [-3.239, 0.0, 2.929], [-4.858, 2.805, 2.929], [0.0, 0.0, 2.929], [-1.619, 2.805, 2.929], [-6.485, -0.01, 4.891], [-8.093, 2.807, 4.898], [-3.234, -0.002, 4.898], [-4.853, 2.811, 4.892], [0.004, 0.006, 4.908], [-1.619, 2.81, 4.904], [-8.095, 4.67, 5.561], [0.005, 1.881, 5.545], [-4.862, 4.681, 5.536], [-6.471, 1.861, 5.516], [-1.616, 4.68, 5.548], [-3.242, 1.868, 5.531], [-6.439, 1.846, 7.468], [-4.862, 4.688, 7.502], [-3.248, 1.867, 7.503], [-8.1, 4.669, 7.535], [-1.617, 4.696, 7.532], [-9.715, 1.907, 7.522], [-9.705, 0.022, 8.133], [-1.628, 2.826, 8.147], [-6.453, 0.022, 8.215], [-3.271, 0.014, 8.171], [-4.864, 2.801, 8.141], [-8.056, 2.785, 8.193], [-4.963, 3.65, 10.037], [-7.487, 2.357, 10.07], [-2.493, 2.382, 10.052], [-0.157, 3.698, 10.056], [-2.577, 5.158, 10.123], [-7.382, 5.178, 10.107], [-0.133, 0.824, 10.118], [-4.977, 0.863, 10.137], [-5.847, 2.278, 11.308], [-8.24, 3.734, 11.328], [-3.392, 3.73, 11.347], [-5.776, 5.131, 11.404], [-0.946, 2.275, 11.351], [-3.36, 0.911, 11.408], [-8.184, 0.944, 11.381], [-0.917, 5.1, 11.42], [-2.577, 2.348, 12.638], [-5.015, 3.669, 12.635], [-7.435, 2.371, 12.629], [-0.135, 3.659, 12.635], [-4.096, 5.139, 13.858], [-9.016, 5.085, 13.981], [-6.561, 0.909, 13.915], [-1.691, 0.903, 13.929], [-6.552, 3.703, 14.087], [-1.659, 3.722, 14.072], [-4.116, 2.318, 14.088], [-8.954, 2.302, 14.083], [-5.701, 5.164, 15.221], [-0.908, 5.151, 15.328], [-3.312, 0.857, 15.278], [-8.178, 0.859, 15.29], [-7.187, 2.333, 16.378], [-2.316, 2.327, 16.367], [0.12, 3.679, 16.385], [-4.778, 3.703, 16.395], [-2.506, 5.129, 16.68], [-7.28, 5.108, 16.627], [-4.912, 0.905, 16.632], [-0.053, 0.876, 16.688], [-3.915, 2.355, 17.738], [-8.79, 2.334, 17.759], [-1.496, 3.672, 17.752], [-6.361, 3.648, 17.785], [-5.468, 5.113, 18.926], [-0.65, 5.129, 18.957], [-7.888, 0.871, 18.924], [-3.069, 0.893, 18.924], [-0.664, 2.348, 19.168], [-5.484, 2.303, 19.162], [-3.085, 3.685, 19.158], [-7.98, 3.653, 19.151], [-2.245, 5.166, 20.382], [-7.018, 5.115, 20.294], [-9.466, 0.87, 20.317], [-4.569, 0.829, 20.367]]}}, {"contact_face": "(100)", "contact_strains_percent": [0.7, -6.3], "area_angstrom2": 63.6, "formula": "Mo53N30O65Zn63", "electron_barrier_eV": -0.45, "hole_barrier_eV": 2.95, "interface_energy_J_per_m2": 0.86, "rough_electron_barrier_at_the_opposite_face_eV": 0.12, "k_mesh": [4, 4, 1], "largest_force_eV_per_angstrom": 0.15, "relaxation_settled": true, "thickest_mixed_layer_angstrom": 0.9, "contact_atoms": 83, "contact_atoms_over_3.6_angstrom_from_the_semiconductors": 49, "structure_from_the_learned_potential": {"lattice_angstrom": [[-1.619, 8.415, 0.0], [-6.478, -5.61, 0.0], [-3.526, -0.76, 39.05]], "species": ["N", "Mo", "N", "N", "N", "Mo", "Mo", "Mo", "Mo", "Mo", "Mo", "Mo", "N", "Mo", "Mo", "Mo", "N", "Mo", "O", "N", "Mo", "N", "N", "Mo", "Mo", "O", "O", "O", "O", "O", "O", "O", "Zn", "Zn", "Zn", "Zn", "Zn", "Zn", "Zn", "O", "O", "O", "O", "O", "O", "O", "Zn", "Zn", "Zn", "Zn", "Zn", "Zn", "Zn", "O", "O", "O", "O", "O", "O", "O", "Zn", "Zn", "Zn", "Zn", "Zn", "Zn", "Zn", "O", "O", "O", "O", "O", "O", "O", "Zn", "Zn", "Zn", "Zn", "Zn", "Zn", "Zn", "O", "O", "O", "O", "O", "O", "O", "Zn", "Zn", "Zn", "Zn", "Zn", "Zn", "Zn", "O", "O", "O", "O", "O", "O", "O", "Zn", "Zn", "Zn", "Zn", "Zn", "Zn", "Zn", "O", "O", "O", "O", "O", "O", "O", "Zn", "Zn", "Zn", "Zn", "Zn", "Zn", "Zn", "Zn", "Zn", "Zn", "Zn", "O", "Zn", "O", "O", "O", "O", "Zn", "O", "O", "Zn", "O", "Zn", "Zn", "O", "Zn", "O", "Zn", "Zn", "Zn", "O", "O", "O", "O", "Zn", "N", "N", "Mo", "N", "N", "Mo", "N", "Mo", "Mo", "O", "Mo", "Mo", "Mo", "Mo", "Mo", "Mo", "Mo", "Mo", "N", "Mo", "Mo", "N", "N", "N", "N", "N", "N", "N", "Mo", "Mo", "Mo", "Mo", "Mo", "Mo", "Mo", "Mo", "N", "N", "N", "N", "Mo", "Mo", "Mo", "Mo", "Mo", "Mo", "Mo", "Mo", "N", "N", "N", "N", "Mo", "Mo", "Mo", "Mo", "Mo", "Mo", "Mo", "Mo"], "cartesian_positions_angstrom": [[-4.097, -1.4, -15.12], [-4.671, 0.655, -15.178], [-2.689, 1.152, -15.087], [-4.862, 2.792, -15.053], [-3.556, 5.333, -14.998], [-5.513, 4.883, -15.069], [-2.143, -0.935, -15.016], [-1.56, 5.678, -14.949], [-6.847, 2.418, -14.95], [-6.057, -1.746, -14.96], [-2.886, 3.23, -14.954], [-0.688, 1.453, -14.911], [-4.468, 0.79, -13.036], [-2.579, 0.787, -12.964], [-6.286, 0.246, -12.917], [-2.026, 7.81, -12.876], [-5.782, -1.675, -12.907], [-1.39, 3.464, -12.859], [-2.42, -1.254, -12.91], [-6.562, 2.48, -12.874], [-5.239, -3.535, -12.817], [-1.793, 5.612, -12.839], [-0.642, 1.481, -12.808], [-3.68, 5.119, -12.811], [-4.652, 2.923, -12.776], [-3.088, 0.172, -10.848], [-6.389, 0.066, -10.791], [-4.895, -2.947, -10.784], [-1.537, 3.004, -10.751], [-3.407, 5.515, -10.752], [-4.8, 2.754, -10.738], [-1.719, 8.243, -10.71], [-4.742, -0.94, -10.332], [-6.577, -3.844, -10.128], [-1.602, 4.852, -10.098], [-3.114, 1.966, -10.09], [-6.484, 1.894, -10.09], [-1.749, -1.019, -10.071], [-4.955, 4.593, -10.01], [-4.826, -0.943, -8.302], [-6.494, -3.757, -8.169], [-3.217, 1.895, -8.144], [-1.61, 4.718, -8.15], [-6.466, 1.882, -8.137], [-1.642, -0.959, -8.126], [-4.872, 4.661, -8.087], [-6.417, -0.011, -7.545], [-4.889, -2.774, -7.537], [-3.263, 0.005, -7.528], [-1.633, 8.399, -7.502], [-1.6, 2.839, -7.502], [-4.849, 2.786, -7.463], [-3.242, 5.598, -7.462], [-4.866, -2.793, -5.568], [-6.464, -0.003, -5.574], [-3.246, 0.006, -5.561], [-4.858, 2.802, -5.512], [-0.003, -0.0, -5.539], [-1.613, 2.814, -5.542], [-3.24, 5.609, -5.511], [-6.473, -3.739, -4.901], [-1.606, 4.683, -4.898], [-4.856, -0.933, -4.896], [-6.484, 1.859, -4.9], [-1.629, -0.927, -4.899], [-3.229, 1.871, -4.897], [-4.874, 4.68, -4.899], [-6.478, -3.74, -2.929], [-1.619, 4.675, -2.929], [-4.858, -0.935, -2.929], [-6.478, 1.87, -2.929], [-1.619, -0.935, -2.929], [-3.239, 1.87, -2.929], [-4.858, 4.675, -2.929], [-4.858, -2.805, -2.296], [-6.478, 0.0, -2.296], [-3.239, 0.0, -2.296], [-4.858, 2.805, -2.296], [0.0, 0.0, -2.296], [-1.619, 2.805, -2.296], [-3.239, 5.61, -2.296], [-4.858, -2.805, -0.316], [-6.478, 0.0, -0.316], [-3.239, 0.0, -0.316], [-4.858, 2.805, -0.316], [0.0, 0.0, -0.316], [-1.619, 2.805, -0.316], [-3.239, 5.61, -0.316], [-6.478, -3.74, 0.316], [-1.619, 4.675, 0.316], [-4.858, -0.935, 0.316], [-6.478, 1.87, 0.316], [-1.619, -0.935, 0.316], [-3.239, 1.87, 0.316], [-4.858, 4.675, 0.316], [-6.478, -3.74, 2.296], [-1.619, 4.675, 2.296], [-4.858, -0.935, 2.296], [-6.478, 1.87, 2.296], [-1.619, -0.935, 2.296], [-3.239, 1.87, 2.296], [-4.858, 4.675, 2.296], [-4.858, -2.805, 2.929], [-6.478, 0.0, 2.929], [-3.239, 0.0, 2.929], [-4.858, 2.805, 2.929], [0.0, 0.0, 2.929], [-1.619, 2.805, 2.929], [-3.239, 5.61, 2.929], [-4.863, -2.794, 4.934], [-6.479, -0.014, 4.905], [-3.242, 0.01, 4.959], [-4.847, 2.814, 4.907], [0.002, -0.0, 4.9], [-1.623, 2.806, 4.928], [-3.246, 5.594, 4.931], [-6.484, -3.737, 5.504], [-1.623, 4.669, 5.528], [-4.865, -0.936, 5.538], [-6.469, 1.868, 5.636], [-1.611, -0.952, 5.486], [-3.232, 1.888, 5.542], [-4.876, 4.681, 5.53], [-6.482, 0.283, 7.694], [-5.103, 2.681, 7.696], [-3.248, 5.562, 8.113], [-1.422, 8.29, 7.715], [-6.509, -3.797, 7.52], [-3.199, 0.02, 7.981], [-4.9, -0.924, 7.609], [-3.257, 1.953, 7.608], [-1.575, -0.96, 7.52], [-4.907, 4.645, 7.568], [-4.93, -2.846, 8.168], [-1.571, 4.699, 7.561], [-6.514, 1.895, 8.874], [-1.549, 2.839, 8.228], [-3.236, 0.046, 10.009], [-4.845, -0.922, 10.453], [-6.525, 1.929, 10.778], [-4.986, -2.84, 10.208], [-1.729, -0.941, 10.728], [-1.514, 2.87, 10.269], [-3.17, 1.926, 10.511], [-1.735, 4.69, 11.008], [-4.956, 4.762, 10.777], [-4.78, 2.849, 10.974], [-3.297, 5.606, 10.134], [-6.441, -0.066, 10.986], [-1.739, 8.435, 11.197], [-6.484, -3.379, 11.546], [-4.501, 0.603, 12.994], [-2.103, -1.023, 12.952], [-1.711, 7.633, 13.127], [-5.307, 4.767, 13.033], [-2.836, 3.204, 13.109], [-6.442, 0.209, 13.103], [-5.994, -1.79, 13.131], [-4.884, 2.741, 13.168], [-3.209, 5.228, 13.232], [-0.617, 1.332, 13.289], [-4.006, -1.7, 13.219], [-2.624, 1.204, 13.27], [-2.319, -1.101, 15.176], [-3.137, 3.082, 15.216], [-5.092, 4.881, 15.191], [-4.311, 0.68, 15.182], [-5.704, -1.838, 15.244], [-6.434, 2.416, 15.32], [-1.961, 7.736, 15.262], [-1.788, 5.56, 15.32], [-0.915, 1.404, 15.365], [-6.276, 0.241, 15.308], [-5.412, -3.961, 15.387], [-1.194, 3.513, 15.395], [-5.193, 4.841, 17.416], [-4.412, 0.627, 17.418], [-3.024, 3.132, 17.445], [-2.211, -1.076, 17.381], [-4.173, -1.487, 17.45], [-4.978, 2.702, 17.505], [-6.391, 0.263, 17.479], [-5.548, -3.92, 17.47], [-1.028, 3.457, 17.48], [-1.851, 7.721, 17.478], [-3.241, 5.269, 17.502], [-2.448, 1.044, 17.46], [-1.165, 3.465, 19.668], [-1.973, 7.673, 19.639], [-5.439, -3.907, 19.717], [-6.247, 0.298, 19.644], [-1.749, 5.533, 19.645], [-0.936, 1.331, 19.63], [-2.332, -1.127, 19.619], [-3.145, 3.08, 19.638], [-5.08, 4.891, 19.621], [-4.269, 0.692, 19.644], [-5.66, -1.77, 19.659], [-6.473, 2.442, 19.68], [-5.23, 4.88, 21.807], [-4.381, 0.681, 21.829], [-2.998, 3.098, 21.799], [-2.187, -1.104, 21.779], [-4.154, -1.473, 21.858], [-4.969, 2.745, 21.818], [-6.343, 0.264, 21.81], [-5.576, -3.95, 21.844], [-1.017, 3.509, 21.858], [-1.822, 7.677, 21.863], [-3.259, 5.242, 21.834], [-2.41, 1.028, 21.807]]}, "structure_relaxed_in_r2scan": {"lattice_angstrom": [[-1.619, 8.415, 0.0], [-6.478, -5.61, 0.0], [-3.42, -0.701, 39.13]], "species": ["N", "Mo", "N", "N", "N", "Mo", "Mo", "Mo", "Mo", "Mo", "Mo", "Mo", "N", "Mo", "Mo", "Mo", "N", "Mo", "O", "N", "Mo", "N", "N", "Mo", "Mo", "O", "O", "O", "O", "O", "O", "O", "Zn", "Zn", "Zn", "Zn", "Zn", "Zn", "Zn", "O", "O", "O", "O", "O", "O", "O", "Zn", "Zn", "Zn", "Zn", "Zn", "Zn", "Zn", "O", "O", "O", "O", "O", "O", "O", "Zn", "Zn", "Zn", "Zn", "Zn", "Zn", "Zn", "O", "O", "O", "O", "O", "O", "O", "Zn", "Zn", "Zn", "Zn", "Zn", "Zn", "Zn", "O", "O", "O", "O", "O", "O", "O", "Zn", "Zn", "Zn", "Zn", "Zn", "Zn", "Zn", "O", "O", "O", "O", "O", "O", "O", "Zn", "Zn", "Zn", "Zn", "Zn", "Zn", "Zn", "O", "O", "O", "O", "O", "O", "O", "Zn", "Zn", "Zn", "Zn", "Zn", "Zn", "Zn", "Zn", "Zn", "Zn", "Zn", "O", "Zn", "O", "O", "O", "O", "Zn", "O", "O", "Zn", "O", "Zn", "Zn", "O", "Zn", "O", "Zn", "Zn", "Zn", "O", "O", "O", "O", "Zn", "N", "N", "Mo", "N", "N", "Mo", "N", "Mo", "Mo", "O", "Mo", "Mo", "Mo", "Mo", "Mo", "Mo", "Mo", "Mo", "N", "Mo", "Mo", "N", "N", "N", "N", "N", "N", "N", "Mo", "Mo", "Mo", "Mo", "Mo", "Mo", "Mo", "Mo", "N", "N", "N", "N", "Mo", "Mo", "Mo", "Mo", "Mo", "Mo", "Mo", "Mo", "N", "N", "N", "N", "Mo", "Mo", "Mo", "Mo", "Mo", "Mo", "Mo", "Mo"], "cartesian_positions_angstrom": [[-4.085, -1.381, -15.146], [-4.639, 0.684, -15.164], [-2.628, 1.18, -15.075], [-4.826, 2.82, -15.033], [-3.487, 5.353, -14.959], [-5.463, 4.939, -15.085], [-2.141, -0.92, -14.936], [-1.495, 5.772, -14.956], [-6.834, 2.5, -14.89], [-6.035, -1.75, -14.994], [-2.834, 3.284, -14.946], [-0.632, 1.475, -14.994], [-4.51, 0.895, -13.005], [-2.598, 0.731, -12.953], [-6.228, 0.114, -12.922], [-2.071, 7.778, -12.839], [-5.725, -1.715, -12.928], [-1.412, 3.485, -12.848], [-2.528, -1.281, -12.83], [-6.617, 2.584, -12.869], [-5.269, -3.617, -12.892], [-1.727, 5.703, -12.83], [-0.78, 1.54, -12.838], [-3.667, 5.152, -12.84], [-4.659, 3.002, -12.78], [-3.105, 0.184, -10.816], [-6.383, 0.04, -10.762], [-4.925, -2.97, -10.773], [-1.545, 2.999, -10.719], [-3.375, 5.534, -10.719], [-4.804, 2.768, -10.736], [-1.728, 8.253, -10.682], [-4.741, -0.978, -10.323], [-6.578, -3.83, -10.114], [-1.608, 4.843, -10.081], [-3.128, 1.985, -10.078], [-6.476, 1.89, -10.116], [-1.755, -1.013, -10.054], [-4.948, 4.616, -10.038], [-4.824, -0.95, -8.285], [-6.502, -3.763, -8.143], [-3.225, 1.896, -8.118], [-1.61, 4.715, -8.122], [-6.468, 1.876, -8.145], [-1.647, -0.959, -8.1], [-4.874, 4.66, -8.084], [-6.415, -0.011, -7.554], [-4.887, -2.785, -7.542], [-3.265, 0.009, -7.525], [-1.63, 8.39, -7.509], [-1.604, 2.836, -7.497], [-4.86, 2.792, -7.472], [-3.251, 5.593, -7.467], [-4.866, -2.796, -5.559], [-6.462, -0.005, -5.57], [-3.248, 0.004, -5.548], [-4.861, 2.801, -5.508], [-0.001, -0.005, -5.533], [-1.614, 2.811, -5.527], [-3.24, 5.606, -5.502], [-6.473, -3.744, -4.908], [-1.604, 4.683, -4.905], [-4.857, -0.937, -4.902], [-6.483, 1.856, -4.905], [-1.628, -0.929, -4.906], [-3.232, 1.871, -4.903], [-4.874, 4.678, -4.905], [-6.478, -3.74, -2.929], [-1.619, 4.675, -2.929], [-4.858, -0.935, -2.929], [-6.478, 1.87, -2.929], [-1.619, -0.935, -2.929], [-3.239, 1.87, -2.929], [-4.858, 4.675, -2.929], [-4.858, -2.805, -2.296], [-6.478, 0.0, -2.296], [-3.239, 0.0, -2.296], [-4.858, 2.805, -2.296], [0.0, 0.0, -2.296], [-1.619, 2.805, -2.296], [-3.239, 5.61, -2.296], [-4.858, -2.805, -0.316], [-6.478, 0.0, -0.316], [-3.239, 0.0, -0.316], [-4.858, 2.805, -0.316], [0.0, 0.0, -0.316], [-1.619, 2.805, -0.316], [-3.239, 5.61, -0.316], [-6.478, -3.74, 0.316], [-1.619, 4.675, 0.316], [-4.858, -0.935, 0.316], [-6.478, 1.87, 0.316], [-1.619, -0.935, 0.316], [-3.239, 1.87, 0.316], [-4.858, 4.675, 0.316], [-6.478, -3.74, 2.296], [-1.619, 4.675, 2.296], [-4.858, -0.935, 2.296], [-6.478, 1.87, 2.296], [-1.619, -0.935, 2.296], [-3.239, 1.87, 2.296], [-4.858, 4.675, 2.296], [-4.858, -2.805, 2.929], [-6.478, 0.0, 2.929], [-3.239, 0.0, 2.929], [-4.858, 2.805, 2.929], [0.0, 0.0, 2.929], [-1.619, 2.805, 2.929], [-3.239, 5.61, 2.929], [-4.854, -2.82, 4.911], [-6.488, -0.013, 4.915], [-3.238, 0.008, 4.927], [-4.831, 2.808, 4.912], [-0.015, -0.002, 4.933], [-1.627, 2.812, 4.901], [-3.248, 5.606, 4.907], [-6.494, -3.716, 5.504], [-1.642, 4.668, 5.544], [-4.859, -0.948, 5.512], [-6.454, 1.872, 5.467], [-1.64, -0.959, 5.53], [-3.22, 1.879, 5.57], [-4.851, 4.67, 5.554], [-6.504, 0.011, 8.026], [-4.842, 2.797, 8.157], [-3.238, 5.57, 8.245], [-1.616, 8.411, 7.862], [-6.524, -3.745, 7.506], [-3.26, -0.003, 8.083], [-4.872, -0.97, 7.491], [-3.195, 1.889, 7.559], [-1.613, -0.972, 7.56], [-4.844, 4.667, 7.535], [-4.879, -2.854, 8.124], [-1.655, 4.659, 7.517], [-6.462, 1.899, 7.48], [-1.584, 2.837, 8.288], [-3.314, -0.008, 10.057], [-4.957, -0.988, 10.518], [-6.341, 1.807, 10.939], [-4.941, -2.951, 10.072], [-1.776, -0.911, 10.809], [-1.54, 2.927, 10.263], [-3.16, 1.894, 10.731], [-1.514, 4.839, 10.963], [-4.952, 4.657, 10.778], [-4.829, 2.793, 10.139], [-3.288, 5.609, 10.248], [-6.507, 0.096, 9.968], [-1.647, 8.345, 11.033], [-6.465, -3.482, 11.324], [-4.354, 0.764, 13.175], [-2.094, -0.983, 13.05], [-1.549, 7.561, 13.041], [-5.238, 4.827, 12.966], [-2.714, 3.281, 13.198], [-6.2, 0.134, 13.286], [-5.78, -1.509, 12.297], [-4.826, 2.87, 13.284], [-3.126, 5.226, 13.276], [-0.466, 1.303, 13.213], [-4.002, -1.682, 13.212], [-2.474, 1.308, 13.293], [-2.21, -0.961, 15.253], [-2.962, 3.17, 15.337], [-4.914, 4.992, 15.308], [-4.153, 0.804, 15.324], [-5.466, -1.701, 15.454], [-6.337, 2.579, 15.385], [-1.819, 7.769, 15.117], [-1.654, 5.634, 15.344], [-0.731, 1.471, 15.378], [-6.12, 0.345, 15.331], [-5.235, -3.824, 15.454], [-0.985, 3.558, 15.416], [-5.038, 4.962, 17.456], [-4.242, 0.741, 17.566], [-2.854, 3.202, 17.532], [-2.041, -0.989, 17.484], [-4.015, -1.392, 17.5], [-4.829, 2.79, 17.543], [-6.233, 0.373, 17.556], [-5.398, -3.868, 17.542], [-0.859, 3.538, 17.54], [-1.674, 7.789, 17.556], [-3.07, 5.357, 17.564], [-2.258, 1.126, 17.477], [-1.007, 3.518, 19.713], [-1.829, 7.726, 19.659], [-5.278, -3.799, 19.805], [-6.08, 0.411, 19.712], [-1.582, 5.603, 19.71], [-0.778, 1.411, 19.663], [-2.191, -1.03, 19.752], [-3.004, 3.193, 19.725], [-4.915, 4.991, 19.716], [-4.098, 0.796, 19.719], [-5.506, -1.656, 19.736], [-6.343, 2.55, 19.772], [-5.068, 4.945, 21.877], [-4.234, 0.736, 21.944], [-2.838, 3.232, 21.878], [-2.038, -0.978, 21.861], [-4.004, -1.413, 22.003], [-4.818, 2.806, 21.945], [-6.224, 0.368, 21.912], [-5.419, -3.895, 21.89], [-0.841, 3.596, 21.907], [-1.672, 7.763, 21.956], [-3.089, 5.336, 21.868], [-2.259, 1.132, 21.855]]}}], "notes_on_the_results": {"notes": ["in cell 1 the two interfaces together hold much more O than the semiconductor's formula gives, as the search could add and remove atoms; a real contact with less O to draw on could have another barrier", "at electron barriers under 0.37 eV the Fermi level is inside r²SCAN's own conduction band, whose electrons may hold the barrier up", "a negative interface energy may mean that the two crystals gain by reacting, or may come from where a free chemical potential was put in its range. The barrier is that of the arrangements found, and another search could give a different one", "the search could add or remove atoms at the chemical potentials given, as if from a reservoir, and the interface energy includes what that gained; had the two crystals been their only source, with pure elements left over, the same cells would give 1.45 J/m², or less if those elements reacted in turn", "the learned potential has this contact's own cell up to 4% from r²SCAN's, so its choice of cells, and the strain energy that the interface energy rests on, are less sure"]}, "run_times": ["structure search with the learned potential PET-MAD, 3 runs (170 to 211 atoms): 562 to 893 s each on 16 vCPUs (AMD EPYC, Intel Xeon).", "r²SCAN relaxation in our DFT code, 2 runs (170 to 211 atoms): 401 to 821 s each on 16 vCPUs (AMD EPYC).", "r²SCAN single point in our DFT code (170 atoms): 911 s on 16 vCPUs (AMD EPYC).", "r²SCAN single point in our DFT code (211 atoms): 282 s on 16 vCPUs (AMD EPYC)."]}